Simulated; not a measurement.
{"formula": "NdCdGa", "space_group": "P-62m", "property": "orbital make-up of the electronic states", "method": {"name": "r²SCAN, with Löwdin's projections of the states", "program": "our DFT code", "known_error": "In our tests on 61 crystals, our DFT code and VASP agreed within 0.05 eV on a centre and 1 point on a share nine times in ten, but another choice of orbitals often changes a share by 10 to 60% of itself, and typically moves a centre by 0.1 eV, or by 0.3 for an early metal's d and 0.7 for a metal's p."}, "notes": ["Our DFT code projects the states on free atoms' orbitals, made orthogonal by Löwdin's method, and our own script averages over energy, so counts and shares are approximate.", "A shell's centre is the mean energy of the middle 80% of its filled states, over all its element's atoms, and its marks are the means around their 10% and 90% points. Its count includes its share of the bonds, so a formally empty shell has one too.", "In our tests against measurement (in arXiv:1505.05245 and arXiv:2007.11150), r²SCAN put the d states of Zn and Cd 1.6 to 3.2 eV too high.", "Energies are from the Fermi level, and states are counted down to −17 eV. A shell may have gaps between its marks, so its centre is a mean and needn't be a level. Weight in a distant band can pull a mark far out, and the centre too.", "Densities of states are of both spins, and are converged to about 5%, except beside narrow peaks and in dips. Those at the Fermi level are averaged over about 0.1 eV, so beside a steep edge they take in its tail.", "The rest of the states lies in shells that aren't named, such as most elements' outer s, or in no orbital, as between the atoms. Most metals' empty p shells aren't projected on, so their neighbours' counts and shares take in part of that weight.", "The d shell of Nd is wide enough to take in part of the neighbours' states, so its weight in the filled states and at the Fermi level can be too high.", "The remaining notes are on the crystal's structure and ground state.", "Nd is calculated as trivalent, with its 4f electrons held in the core, so their moment and levels are left out. Its PAW file is pslibrary's, regenerated with an added f projector that was set by agreement with VASP."], "structure": {"cell": {"a": 7.398, "c": 4.486}, "sites": [["Nd", "3f", 0.4208, 0, 0], ["Cd", "3g", 0.7528, 0, 0.5], ["Ga", "1a", 0, 0, 0], ["Ga", "2d", "1/3", "2/3", 0.5]], "relaxed_in": "r²SCAN", "starting_structure": "a calculated one from the Materials Project"}, "values": {"filled_shells": {"Nd 5d": {"electrons_per_atom": 2.3, "centre_eV": -2.0, "lower_mark_eV": -6.0, "upper_mark_eV": -0.5}, "Cd 4d": {"electrons_per_atom": 9.9, "centre_eV": -9.23, "lower_mark_eV": -9.6, "upper_mark_eV": -9.0}, "Ga 4s": {"electrons_per_atom": 1.3, "centre_eV": -6.25, "lower_mark_eV": -8.7, "upper_mark_eV": -3.1}, "Ga 4p": {"electrons_per_atom": 2.8, "centre_eV": -1.93, "lower_mark_eV": -5.0, "upper_mark_eV": -0.6}}, "states_at_the_fermi_level_per_eV_per_atom": 0.13, "mean_states_per_eV_per_atom_in_ranges_from_the_fermi_level": {"−1.5 to 0 eV": 0.61, "−0.3 to 0 eV": 0.14, "0 to 0.3 eV": 0.23, "0 to 1.5 eV": 0.54}, "shares_at_the_fermi_level_percent": {"Nd 5d": 65, "Ga 4p": 24, "Cd 4d": 1, "the rest": 10}, "states_at_the_fermi_level_per_eV_per_atom_of_its_element": {"Nd 5d": 0.25, "Cd 4d": 0.003, "Ga 4s": 0.002, "Ga 4p": 0.094}}, "ground_state": {"method": "r²SCAN", "program": "our DFT code", "energy_above_hull_meV_per_atom": 0, "magnetic_order_without_4f_moments": "none"}, "notes_on_the_results": {"notes": ["Within 1.5 eV of the Fermi level the density of states, per eV and atom and averaged over about 0.1 eV, is highest (1.03) at −1.05 eV. It stays above half of that from −1.73 to −0.43 eV, which reaches beyond those 1.5 eV. Within 1.5 eV of the Fermi level it is lowest (0.11) at −0.10 eV."]}, "run_times": {"this_property": ["Our DFT code, r²SCAN single point with density of states (9 atoms, 288 k-points, 1,500-point k-mesh for the density of states): 27 s on 16 vCPUs (AMD EPYC)."]}}